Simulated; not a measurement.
{"material": "amorphous Ba₃₄Ti₇Te₅₉ oxide", "nominal_atomic_percent": {"Ba": 12.78, "O": 62.41, "Te": 22.18, "Ti": 2.63}, "how_its_cells_were_made": "The learned potential PET-MAD-S 1.6 cooled 6 melts of about 100 atoms (starting temperature 3100 to 4200 K) at 69 to 93 K/ps, with its pressure corrected to DFT's, to 45% of their starting temperature, and then to 300 K in a few ps. VASP, in r²SCAN+rVV10 without spin, then relaxed each glass's atoms and volume at 0 K. Springs kept the hot anions from pairing. So fast a quench leaves more disorder than a real glass has, and the composition may really crystallise or unmix.", "cell": "Number 4 of 6. One cell's values scatter about the glass's.", "atoms_in_the_cell": {"Ba": 12, "O": 62, "Te": 22, "Ti": 3}, "structure": {"method": "A learned potential's quench, last relaxed in r²SCAN+rVV10 by our DFT code.", "cubic_cell_side_angstrom": 12.231, "positions_angstrom": {"Ba": [[1.68, 6.58, 11.88], [6.79, 10.01, 0.25], [2.95, 3.99, 8.6], [7.69, 0.63, 3.45], [11.16, 2.98, 9.86], [9.08, 6.3, 6.59], [0.87, 11.78, 11.43], [3.93, 1.31, 5.24], [9.89, 5.99, 11.73], [11.55, 9.56, 6.22], [12.06, 3.8, 5.62], [12.12, 0.2, 3.47]], "O": [[0.76, 5.89, 4.31], [3.19, 4.22, 11.16], [2.46, 5.09, 1.54], [4.96, 6.01, 9.11], [9.11, 10.19, 1.61], [8.87, 9.03, 6.17], [0.93, 7.71, 2.4], [7.81, 11.56, 5.64], [9.06, 8.6, 11.59], [0.15, 1.56, 0.99], [9.91, 9.82, 9.18], [1.88, 7.24, 8.88], [9.1, 5.31, 1.74], [9.47, 1.72, 11.93], [9.96, 0.62, 2.15], [9.63, 7.1, 9.15], [10.45, 8.15, 2.02], [11.18, 0.44, 6.73], [5.03, 11.56, 3.89], [6.17, 2.64, 4.24], [2.91, 11.36, 9.57], [0.97, 9.84, 8.22], [11.95, 4.24, 0.16], [9.96, 1.89, 4.71], [8.32, 11.62, 10.74], [10.89, 7.71, 4.47], [4.49, 11.0, 0.71], [5.95, 9.34, 5.6], [6.6, 9.54, 2.81], [0.13, 10.23, 1.47], [8.07, 3.89, 11.05], [0.45, 3.56, 2.95], [1.95, 9.19, 10.91], [1.4, 2.22, 10.61], [3.28, 6.11, 4.05], [6.91, 7.45, 7.46], [5.01, 11.66, 7.55], [8.55, 1.74, 9.36], [5.02, 3.41, 6.72], [9.92, 5.02, 4.35], [4.34, 6.65, 6.43], [10.4, 10.51, 4.01], [1.18, 10.02, 4.13], [2.12, 4.96, 6.36], [10.67, 11.01, 11.97], [1.35, 1.07, 5.66], [11.67, 8.04, 11.88], [7.09, 5.29, 3.62], [0.6, 2.58, 7.86], [10.06, 3.17, 7.24], [5.66, 3.07, 9.3], [3.05, 1.35, 7.9], [7.36, 6.69, 10.66], [11.07, 0.26, 9.67], [7.58, 0.1, 0.94], [3.22, 3.26, 3.67], [3.4, 1.21, 12.11], [2.29, 11.94, 2.11], [7.37, 4.81, 8.59], [7.22, 4.43, 6.07], [11.79, 6.77, 7.16], [12.09, 5.56, 9.81]], "Te": [[9.34, 9.2, 3.27], [1.61, 9.55, 2.4], [8.55, 8.47, 9.78], [5.14, 9.71, 3.89], [3.97, 0.32, 1.53], [5.14, 7.48, 7.91], [11.46, 3.07, 1.55], [9.58, 1.53, 6.49], [2.48, 9.28, 9.15], [12.12, 7.23, 8.94], [11.63, 6.68, 3.1], [6.44, 5.06, 10.3], [8.66, 4.28, 3.18], [6.7, 3.2, 7.67], [0.91, 0.8, 7.45], [9.42, 11.77, 9.22], [2.37, 6.61, 5.59], [7.81, 1.95, 11.07], [4.25, 0.31, 8.97], [7.43, 10.1, 6.67], [2.26, 2.92, 12.11], [5.73, 4.35, 4.82]], "Ti": [[9.37, 12.17, 0.68], [10.74, 9.31, 0.4], [2.24, 4.63, 3.17]]}}, "density": {"method": "The volume that VASP's r²SCAN+rVV10 gave after the learned potential's quench.", "known_error": "It was 4% from the measured density (root mean square) in 45 oxide glasses and dense films.", "g_per_cm3": 5.07}, "thermal_conductivity": {"method": "Calculated by the harmonic theory of Allen and Feldman, in r²SCAN+rVV10 without spin, by our plane-wave PAW DFT code. That relaxed the cell's atoms again at its volume, to 0.003 eV/Å, and found its force constants by perturbation theory, at 500 eV and Γ. They were interpolated to 4×4×4 wavevectors, with the long-ranged forces of the Born charges. A mode's diffusivity sums its couplings to the others by the heat flux, and we gave that sum's delta function a Gaussian's standard deviation of 0.79 meV, which is four spacings of the lower half of the modes. The modes have Bose–Einstein statistics, and the structure is frozen at every temperature. Anharmonicity, the long free paths of sound waves, any electrons' heat and a film's interfaces are left out.", "known_error": "It usually reads low, and it failed its check on films. For about 55 bulk oxide glasses at room temperature, it gave a median 0.8 of the measured value, and 0.65 to 1.1 for eight in ten. About a quarter of those were measured as diffusivities, which we multiplied by our own heat capacities. For 19 oxide and nitride films the median was 0.8 too, but that range was 0.5 to 1.6, and it predicted the changes between one laboratory's films no better than assuming none. In–Zn and In–Ga–Zn oxides read 0.45 to 0.75, and no oxide of Hf or Zr could be checked. Other temperatures are nearly unchecked, and the cold values can be much lower still, as Si₃N₄'s was at 100 K.", "cautions": ["Some of these results are doubtful; see the notes after them."], "at_300_k_w_per_m_k": 0.393, "along_x_y_and_z_at_300_k_w_per_m_k": [0.367, 0.419, 0.393], "by_temperature_w_per_m_k": {"100 K": 0.269, "150 K": 0.321, "200 K": 0.354, "250 K": 0.377, "300 K": 0.393, "400 K": 0.414, "500 K": 0.425, "600 K": 0.433}, "notes_on_the_results": {"cautions": ["In this cell, some interpolated modes away from Γ are imaginary, and are left out."]}}, "dielectric_response": {"method": "Perturbation theory in r²SCAN+rVV10 by our DFT code, on a shifted 2×2×2 mesh, with the ions' part from the harmonic modes at Γ. One soft mode can dominate that part in a cell.", "known_error": "These weren't themselves checked against measurements. In 356 oxide cells both constants were a median 2% above those of a method in VASP, whose static constant erred by about 25% against measured oxides. That one was 1.6 to 1.8 times too high for five of nine films with much La or Zr, and only 0.4 to 0.6 of the four highest measured constants, those of Nb₂O₅, SrTa₂O₆, LaLuO₃ and a bismuth borate.", "electronic_dielectric_constant": 3.71, "static_dielectric_constant": 19.4, "mean_born_charges_e": {"Ba": 2.82, "O": -1.99, "Te": 3.5, "Ti": 4.1}}, "run_times": ["r²SCAN+rVV10 relaxation, perturbation theory with a field and Allen–Feldman sums in our DFT code (99 atoms): 963 s on 16 vCPUs (AMD EPYC)."]}